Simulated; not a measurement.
{"formula": "Y2Ge3", "space_group": "P4/mbm", "property": "optical response and colour of a metal", "method": {"name": "r²SCAN", "program": "dft", "known_error": "In our tests on 21 metals, its reflectance near 633 nm missed the measured one by 4 percentage points in the median, but by 19 to 28 in copper, TiN and AuAl₂, and in an earlier test by 38 in VN."}, "notes": ["The spectrum is that of independent particles, without local fields or spin–orbit coupling. The free electrons' damping isn't calculated, but taken as 0.1 eV. The transitions between bands are smeared by 0.1 eV, and their lifetimes, which would smooth peaks and dips, are left out.", "A reflectance is a flat surface's at normal incidence, and the colour is that of its mirror reflection in daylight. They and ε are means over polarisations. The film is free-standing and has that mean ε, and the sunlight is AM1.5G. The sphere is far smaller than the wavelength, and a value for a range is a mean over photon energy. The dip is the lowest clear local minimum from 390 to 750 nm, and its place is only rough.", "The lowest plasmon is taken as the first energy at which ε₁ rises through zero with an ε₂ under 2, or under 5 if that zero is sharp. The strongest peak of energy loss can lie far higher. Over 8 eV ε₁ often grazes zero, so the plasmon can be many eV wide, and another zero could have counted. Its energy hasn't been tested against measurement."], "values": {"unscreened_plasma_energy_of_free_electrons_eV": 3.54, "least_unscreened_plasma_energy_over_polarisations_eV": 2.9, "polarisation_of_plasmon_and_onset": "across c", "lowest_plasmon_eV": 15.33, "interband_onset_eV": null, "reflectance_percent": {"450 nm": 51, "550 nm": 52, "633 nm": 59, "650 nm": 60}, "permittivity_at_633_nm": {"ε1": -8.1, "ε2": 25}, "dip_in_reflectance": {"wavelength_nm": 410, "reflectance_percent": 49}, "interband_ε2": {"0.5 eV": 62, "0.75 eV": 42, "1 eV": 39, "1.25 eV": 32, "1.5 eV": 32, "2 eV": 23, "3 eV": 16, "5 eV": 9.3}, "plasmonic_quality_−ε1/ε2_at_633_nm": 0.33, "colour_CIELAB": {"L*": 78, "a*": 4, "b*": 3, "C*": 5}, "sunlight_absorbed_by_an_opaque_piece_percent": 40, "daylight_through_a_10_nm_film_percent": 22, "width_of_hyperbolic_range_eV": 0.0, "absorption_of_a_small_sphere_in_water_um2_per_um3": {"400 to 700 nm": 14, "700 to 1350 nm": 4.9}, "mean_interband_ε2_from_800_to_2500_nm": 40}, "structure": {"cell": {"a": 7.229, "c": 4.187}, "sites": [["Y", "4g", 0.1796, 0.6796, 0], ["Ge", "2b", 0, 0, 0.5], ["Ge", "4h", 0.3772, 0.8772, 0.5]], "relaxed_in": "r²SCAN", "starting_structure": "a calculated one from the Alexandria database"}, "ground_state": {"method": "r²SCAN", "program": "dft", "energy_above_hull_meV_per_atom": 79, "magnetic_order": "none"}, "notes_on_the_results": {"notes": ["The free electrons' plasma energy is 3.54 eV (3.8 across c and 2.9 along c). The plasmon is given for light polarised across c, where the crystal conducts best. That polarisation's ε₁ first rises through zero at 0.57 eV, but with an ε₂ of 41 that is too damped to count as a plasmon. The lowest zero that is sharp, or has little loss, is the plasmon at 15.33 eV.", "For light polarised across c, the ε₂ of the transitions between bands is already over 1 at 0.3 eV, the lowest energy that is looked at, so no onset is given. A clear window, in which it stays under 1 just above the plasmon, is looked for only where the plasmon lies under 5 eV.", "At 633 nm, by axis, ε is −12 + 32i across c and 0.30 + 10i along c. Depending on the polarisation, it reflects 68% across c and 42% along c, a contrast of 27 points by the unrounded values.", "The absorption of a small sphere of it in water has no strong, clear peak between 0.5 and 5 eV, but rises to 58 μm² per μm³ by 5 eV. The sphere's plasmon needs ε₁ near −3.5 and a small ε₂.", "From 1.93 eV to 5.03 eV, ε₁ is negative for one polarisation and positive for another, and that is the widest of several such stretches. But to count as hyperbolic it has to be larger in size than ε₂ in both, and no such range is 0.05 eV wide. Within that stretch it comes nearest at 4.12 eV, where ε is −6.8 + 10i across c and 4.6 + 9.9i along c.", "The remaining notes are on the crystal's structure and ground state.", "The crystal lies 79 meV per atom above another structure of this formula, one from our own calculations in space group Fmmm."]}, "run_times": {"this_property": ["r²SCAN single point with independent-particle optics (10 atoms, 252 k-points, 83 empty bands, k·p interpolation between the k-points): 28 min on 4 vCPUs (AMD EPYC)."]}}